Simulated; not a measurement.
{"formula": "Sr3In2GeSi", "space_group": "Imm2", "property": "plasma frequency and Fermi velocity", "method": {"name": "r²SCAN", "program": "The DFT code and BoltzTraP2 26.3.1", "known_error": "In our tests on 28 metals, its plasma frequencies missed the measured ones by 13% in the median and were mostly too high, most of all in the magnets Fe and FeSn, at 1.7 and 2.6 times the measured."}, "notes": ["BoltzTraP2 interpolated the bands from 484 irreducible k-points. The sums over the Fermi surface are at 300 K, without spin–orbit coupling. The plasma frequency is Drude's, unscreened. All electrons are taken to have one mean free path λ, which isn't calculated. Correlations that make electrons heavier are left out."], "structure": {"cell": {"a": 4.36, "b": 4.882, "c": 19.999}, "sites": [["Sr", "2a", 0, 0, 0], ["Sr", "2a", 0, 0, 0.3731], ["Sr", "2b", 0, 0.5, 0.6856], ["In", "2b", 0, 0.5, 0.1162], ["In", "2b", 0, 0.5, 0.2556], ["Ge", "2a", 0, 0, 0.835], ["Si", "2a", 0, 0, 0.5399]], "relaxed_in": "r²SCAN", "starting_structure": "a calculated one from the Open Quantum Materials Database"}, "values": {"plasma_frequency_eV": 2.41, "rms_fermi_velocity_1e5_m_per_s": 5.14, "resistivity_times_mean_free_path_1e-16_ohm_m2": 44.4, "lowest_plasma_frequency_eV": 0.9, "highest_plasma_frequency_eV": 3.02, "resistivity_times_mean_free_path_along_best_axis_1e-16_ohm_m2": 25.3, "resistivity_times_mean_free_path_along_worst_axis_1e-16_ohm_m2": 352}, "ground_state": {"method": "r²SCAN", "program": "dft", "energy_above_hull_meV_per_atom": 53, "magnetic_order": "none"}, "notes_on_the_results": {"notes": ["The plasma frequency is 3.02 eV along a, 2.74 along b and 0.90 along c, with a root mean square of 2.41. On their own k-mesh, these sums have 0.26 states per eV and atom at the Fermi level.", "The resistivity times λ is 25.3 × 10⁻¹⁶ Ω m² along a, 39.5 along b and 352 along c, with a harmonic mean of 44.4."]}, "run_times": {"this_property": ["r²SCAN single point with band energies (7 atoms, 200 k-points, bands at 73 k-points): 26 s on 4 vCPUs (AMD EPYC).", "r²SCAN single point with band energies, 4 runs (7 atoms, 200 k-points): from 11 s (bands at 192 k-points) to 17 s (bands at 320 k-points) on 16 vCPUs (AMD EPYC), summing to 62 s.", "BoltzTraP2, band interpolation and Boltzmann transport, 3 runs (7 atoms, 3 bands): from 3 s (73 irreducible k-points) to 3 s (484 irreducible k-points) on 4 vCPUs (AMD EPYC), summing to 9 s.", "Together these used 19 vCPU-minutes."]}}